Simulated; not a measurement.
{"formula": "Pt3Ag", "space_group": "R-3m", "property": "electric field gradients and quadrupole couplings", "method": {"name": "r²SCAN", "program": "dft", "known_error": "These runs use's own PAW data, which differ from the ground state's."}, "notes": ["The gradients are for atoms at rest. Vzz is the tensor's principal value of largest size. A site's number counts its element's sites in the structure's order.", "Spin–orbit coupling is left out, which can move the gradients at and beside Pt. In our tests it moved some heavy elements' by next to nothing, and Bi's in Bi₂Se₃ by over half."], "caution": "Some of these results are doubtful; see the notes after them.", "values": {"sites": {"Pt1": {"Vzz_1e21_V_per_m2": -2.93, "asymmetry": 0.0, "Vzz_axis": "along c"}, "Pt2": {"Vzz_1e21_V_per_m2": -8.32, "asymmetry": 0.0, "Vzz_axis": "along c"}, "Ag": {"Vzz_1e21_V_per_m2": -4.38, "asymmetry": 0.0}}}, "structure": {"cell": {"a": 2.769, "c": 28.272}, "sites": [["Pt", "3a", 0, 0, 0], ["Pt", "6c", 0, 0, 0.251], ["Ag", "3b", 0, 0, 0.5]], "relaxed_in": "r²SCAN", "starting_structure": "a calculated one from the Alexandria database"}, "ground_state": {"method": "r²SCAN", "program": "dft", "energy_above_hull_meV_per_atom": 28, "magnetic_order": "none"}, "notes_on_the_results": {"notes": ["By Löwdin's projections in the DFT code, Pt1's d orbitals hold 8.95 electrons, and dxy + dx²−y² − (dxz + dyz)/2 − dz² is −0.08, with z along the axis of Vzz; Pt2's d orbitals hold 9.02 electrons, and dxy + dx²−y² − (dxz + dyz)/2 − dz² is −0.24, with z along the axis of Vzz. These counts move charge from anions to cations, so they compare only between sites with like neighbours, and to about 0.03 electron. A positive imbalance makes Vzz more positive, but uneven p orbitals, which aren't counted, often outweigh it.", "The gradient at Pt1 and Pt2 is what is left of large parts that cancel.", "At Ag, a coarser mesh of k-points may change the gradient by up to a quarter, or by 0.04 × 10²¹ V/m² where it is small.", "We haven't compared a gradient at Pt1 and Pt2 with measurement, so the known error doesn't cover it."]}, "run_times": {"this_property": ["r²SCAN single point with electric field gradients (4 atoms, 16,000 k-points): 2.1 min on 4 vCPUs (Intel Xeon).", "r²SCAN single point with electric field gradients on a coarser k-mesh as a check (4 atoms, 6,912 k-points): 39 s on 4 vCPUs (Intel Xeon).", "r²SCAN single point (4 atoms, 3,456 k-points): 22 s on 4 vCPUs (AMD EPYC).", "Together these used 13 vCPU-minutes."]}}